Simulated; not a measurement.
{"formula": "SrBi4Cu3O12", "space_group": "Im-3", "property": "relaxed structure and formation energy", "method": {"name": "r²SCAN", "program": "dft", "known_error": "On oxides and halides in our tests, it missed measured formation enthalpies by 0.07 eV per atom and volumes by 1% on average. Its competing phases and elements may have used any of our builds. Put on one zero, their energies agreed within 0.13 meV per atom in nine of ten, but about one magnetic run in fifty ended in another state."}, "notes": ["A learned potential took the relaxation's first steps, and DFT finished it. No distortion of lower symmetry was looked for, except any that an order of spins or orbitals brings, so the crystal may be unstable against one.", "The values with spin–orbit coupling rest on a further run, with no atom moved and the spins started along c. All the others leave it out. In our tests on four compounds of Pb, formation energies lay 0.12 eV per atom below measured enthalpies on average without the coupling, and 0.03 below with it.", "The hull is built from a list of measured and predicted phases of these elements, in the same method. Most of those were relaxed by a learned potential and then loosely by DFT, which in a few left the potential's cell as it was.", "In our tests the cohesive energies of 22 transition metals missed by 0.4 eV per atom on average, and a compound carries its elements' errors in proportion.", "Without spin–orbit coupling, which lowers free atoms of Tl, Pb, Bi and Po, the cohesive energy is too high.", "The formation energy is relative to fcc Sr (ferromagnetic in r²SCAN, unlike the real metal; the moments lower that metal by about 8 meV per Sr atom), rhombohedral Bi, fcc Cu and O₂ molecules.", "Our list of phases has no other structure of this formula, so none was compared.", "r²SCAN binds monovalent Cu in oxides too weakly against divalent Cu and the metal, by about 0.1 eV for each Cu atom in our test against measurement. So it makes Cu₂O unstable against CuO and Cu, though the real one is stable.", "Without a U, r²SCAN can turn an insulating oxide or halide with moments into a metal.", "r²SCAN can give a metal moments that are too large, or that the real one lacks, and can choose the wrong order."], "caution": "Some of these results are doubtful; see the notes after them.", "structure": {"cell": {"a": 8.117}, "sites": [["Sr", "2a", 0, 0, 0], ["Bi", "8c", 0.25, 0.25, 0.25], ["Cu", "6b", 0, 0.5, 0.5], ["O", "24g", 0, 0.158, 0.3193]], "relaxed_in": "r²SCAN", "before_relaxation": {"source": "a calculated one from the Alexandria database", "space_group": "Im-3", "cell": {"a": 8.233}, "sites": [["Sr", "2a", 0, 0, 0], ["Bi", "8c", 0.25, 0.25, 0.25], ["Cu", "6b", 0, 0.5, 0.5], ["O", "24g", 0, 0.1549, 0.3224]]}}, "values": {"formation_energy_eV_per_atom": -1.171, "energy_above_hull_meV_per_atom": 82, "cohesive_energy_eV_per_atom": 4.01, "band_gap_eV": 0.0, "states_at_fermi_level_per_eV_per_atom": 0.1, "unenhanced_sommerfeld_coefficient_mJ_per_K2_per_mol_of_atoms": 0.23, "density_g_per_cm3": 8.11, "volume_Å3_per_atom": 13.37, "magnetic_order": "antiferromagnetic", "kind_of_order_is_decided_in_this_method": true, "net_moment_μB_per_formula_unit": 0.0, "formation_energy_with_spin_orbit_eV_per_atom": -1.074, "band_gap_with_spin_orbit_eV": 0.0, "states_at_fermi_level_with_spin_orbit_per_eV_per_atom": 0.1, "dimensions_of_bonding": 3, "is_polar": false, "nearest_neighbours_Å": {"Cu–O": 1.95, "Bi–O": 2.23, "Sr–O": 2.89}, "neighbours": {"Sr": "12 O at 2.89 Å [SrO₁₂ icosahedron]", "Bi": "6 O at 2.23 Å [BiO₆ octahedron]", "Cu": "4 O at 1.95 Å [CuO₄ square, angles 82 to 98°]", "O": "1 Cu at 1.95 Å, 2 Bi at 2.23 Å and 1 Sr at 2.89 Å"}, "shortest_distances_of_other_pairs_Å": {"Sr–Bi": 3.51, "Bi–Cu": 3.51}, "lowest_mixture_of_other_formulas": [{"formula": "BiCu2O4", "space_group": "I4_1/a", "share_of_atoms": 0.49, "formation_energy_eV_per_atom": -0.937, "structure_is_from": "our own calculations"}, {"formula": "Sr2Bi2O7", "space_group": "Imma", "share_of_atoms": 0.275, "formation_energy_eV_per_atom": -1.875, "structure_is_by_analogy": true}, {"formula": "Bi4O7", "space_group": "P-1", "share_of_atoms": 0.165, "formation_energy_eV_per_atom": -1.197, "structure_is_from": "the Materials Project"}, {"formula": "Bi2CuO4", "space_group": "P4/ncc", "share_of_atoms": 0.07, "formation_energy_eV_per_atom": -1.162, "structure_is_from": "the Materials Project"}], "energy_above_that_mixture_meV_per_atom": 82}, "notes_on_the_results": {"notes": ["The states at the Fermi level are averaged over about 0.1 eV. Its bands overlap so little that this average may be what gives it most of them, so they and the Sommerfeld coefficient are only rough.", "Through its 12 O, Sr shares faces with 8 Bi, and edges with 6 Cu. Through its 6 O, Bi shares faces with 2 Sr, and corners with 6 Bi (Bi–O–Bi 131°) and 6 Cu. Through its 4 O, Cu shares edges with 2 Sr, and corners with 8 Bi.", "It has no gap, as the valence and conduction bands overlap, by at least 0.12 eV.", "With spin–orbit coupling it has no gap, as the valence and conduction bands overlap by at least 0.10 eV. Without it there is none, as they overlap by at least 0.12 eV. The two overlaps come from different k-points, so a change in them needn't all be the coupling's."]}, "run_times": {"relaxation_and_ground_state": ["The learned potential PET-MAD, first guess at the structure, which DFT may not use (20 atoms): 12 s on 4 vCPUs (AMD EPYC).", "r²SCAN single point, 4 runs (20 atoms): from 9 s (5×5×5 k-mesh, light settings) to 15 s (108 k-points, spin-polarised, light settings) on 4 vCPUs (AMD EPYC), summing to 48 s.", "r²SCAN single point, 6 runs (spin-polarised): from 9 s (20 atoms, 7×7×7 k-mesh) to 68 s (40 atoms, 6×6×6 k-mesh) on 16 vCPUs, summing to 2.2 min.", "r²SCAN relaxation (20 atoms, 6×6×6 k-mesh, spin-polarised, 4 steps): 14 s on 16 vCPUs (AMD EPYC).", "r²SCAN single point with band energies, 4 runs (40 atoms, 6×6×6 k-mesh, spin-polarised): from 30 s (bands at 11 k-points) to 2.0 min (bands at 101 k-points) on 16 vCPUs (AMD EPYC), summing to 3.9 min.", "r²SCAN single point with density of states (40 atoms, 32 k-points, 256-point k-mesh for the density of states, spin-polarised): 22 s on 16 vCPUs (AMD EPYC).", "r²SCAN+SOC single point with density of states (40 atoms, 32 k-points, 256-point k-mesh for the density of states): 2.7 min on 16 vCPUs (AMD EPYC).", "r²SCAN+SOC single point with band energies (40 atoms, 32 k-points, bands at 10 k-points): 1.7 min on 16 vCPUs (AMD EPYC).", "Together these used 3.0 vCPU-hours."]}}